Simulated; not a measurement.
{"formula": "Ag5Zn2Al2", "space_group": "P-1", "property": "optical response and colour of a metal", "method": {"name": "r²SCAN", "program": "dft", "known_error": "In our tests on 21 metals, its reflectance near 633 nm missed the measured one by 4 percentage points in the median, but by 19 to 28 in copper, TiN and AuAl₂, and in an earlier test by 38 in VN."}, "notes": ["The spectrum is that of independent particles, without local fields or spin–orbit coupling. The free electrons' damping isn't calculated, but taken as 0.1 eV. The transitions between bands are smeared by 0.1 eV, and their lifetimes, which would smooth peaks and dips, are left out.", "A reflectance is a flat surface's at normal incidence, and the colour is that of its mirror reflection in daylight. They and ε are means over polarisations. The film is free-standing and has that mean ε, and the sunlight is AM1.5G. The sphere is far smaller than the wavelength, and a value for a range is a mean over photon energy.", "r²SCAN puts the filled d bands of Ag too high, so any transitions from them begin too low, in a true metal by some tenths of an eV.", "The lowest plasmon is taken as the first energy at which ε₁ rises through zero with an ε₂ under 2, or under 5 if that zero is sharp. The strongest peak of energy loss can lie far higher. Over 8 eV ε₁ often grazes zero, so the plasmon can be many eV wide, and another zero could have counted. Its energy hasn't been tested against measurement."], "structure": {"cell": {"a": 4.834, "b": 5.059, "c": 6.704, "alpha": 72.07, "beta": 70.94, "gamma": 85.61}, "sites": [["Ag", "1a", 0, 0, 0], ["Ag", "2i", 0.1859, 0.5912, 0.7723], ["Ag", "2i", 0.2534, 0.6642, 0.3137], ["Zn", "2i", 0.3011, 0.1558, 0.5696], ["Al", "2i", 0.3916, 0.214, 0.1249]], "relaxed_in": "r²SCAN", "starting_structure": "a calculated one from the Alexandria database"}, "values": {"unscreened_plasma_energy_of_free_electrons_eV": 6.68, "least_unscreened_plasma_energy_over_polarisations_eV": 6.37, "polarisation_of_plasmon_and_onset": "none, as they are those of the mean ε", "lowest_plasmon_eV": 9.66, "interband_onset_eV": null, "reflectance_percent": {"450 nm": 66, "550 nm": 68, "633 nm": 69, "650 nm": 69}, "permittivity_at_633_nm": {"ε1": -13, "ε2": 20}, "interband_ε2": {"0.5 eV": 98, "0.75 eV": 59, "1 eV": 39, "1.25 eV": 25, "1.5 eV": 19, "2 eV": 19, "3 eV": 11, "5 eV": 3.4}, "plasmonic_quality_−ε1/ε2_at_633_nm": 0.66, "colour_CIELAB": {"L*": 86, "a*": 1, "b*": 2, "C*": 2}, "sunlight_absorbed_by_an_opaque_piece_percent": 25, "daylight_through_a_10_nm_film_percent": 22, "width_of_hyperbolic_range_eV": 0.0, "absorption_of_a_small_sphere_in_water_um2_per_um3": {"400 to 700 nm": 15, "700 to 1350 nm": 3.3}, "mean_interband_ε2_from_800_to_2500_nm": 44}, "ground_state": {"method": "r²SCAN", "program": "dft", "energy_above_hull_meV_per_atom": 44, "magnetic_order": "none"}, "notes_on_the_results": {"notes": ["The free electrons' plasma energy is 6.68 eV (6.9 at 53° from b, 6.7 at 50° from a and 6.4 at 37° from b). With the transitions between bands, the lowest plasmon lies at 9.66 eV, where the mean ε₁ rises through zero and ε₂, with the free electrons' part, is 2.0.", "The mean ε₂ of the transitions between bands is already over 1 at 0.3 eV, the lowest energy that is looked at, so no onset is given. A clear window, in which it stays under 1 just above the plasmon, is looked for only where the plasmon lies under 5 eV.", "At 633 nm, depending on the polarisation, the reflectance runs from 66 to 70%, a contrast of 4 points.", "The absorption of a small sphere of it in water has no strong, clear peak between 0.5 and 5 eV, but rises to 155 μm² per μm³ by 5 eV. The sphere's plasmon needs ε₁ near −3.5 and a small ε₂."]}, "run_times": {"this_property": ["r²SCAN single point with independent-particle optics (9 atoms, 486 k-points, 109 bands, k·p interpolation between the k-points): 74 s on 16 vCPUs (AMD EPYC)."]}}